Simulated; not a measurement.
{"formula": "Cr8Rh", "space_group": "I4/mmm", "property": "plasma frequency and Fermi velocity", "method": {"name": "r²SCAN", "program": "The DFT code and BoltzTraP2 26.3.1", "known_error": "In our tests on 28 metals, its plasma frequencies missed the measured ones by 13% in the median and were mostly too high, most of all in the magnets Fe and FeSn, at 1.7 and 2.6 times the measured."}, "notes": ["BoltzTraP2 interpolated the bands from 250 irreducible k-points. The sums over the Fermi surface are at 300 K, without spin–orbit coupling. The plasma frequency is Drude's, unscreened. All electrons are taken to have one mean free path λ, which isn't calculated. Correlations that make electrons heavier are left out.", "These are the figures of the magnetic order that is given, and can change much with that order.", "The remaining notes are on the crystal's structure and ground state.", "r²SCAN puts the magnetic metals Cr, Fe and Co too low in energy beside many of their compounds, so one that has been made can seem unstable, most of all where that element is among its competing phases.", "r²SCAN can give a metal moments that are too large, or that the real one lacks, and can choose the wrong order.", "r²SCAN's large moments on Cr made several metals' volumes over 5% too large in our tests."], "structure": {"cell": {"a": 8.921, "c": 2.986}, "sites": [["Cr", "8h", 0.3302, 0.3302, 0], ["Cr", "8i", 0.3324, 0, 0], ["Rh", "2a", 0, 0, 0]], "relaxed_in": "r²SCAN", "starting_structure": "a calculated one from the Alexandria database"}, "values": {"plasma_frequency_eV": 2.41, "rms_fermi_velocity_1e5_m_per_s": 2.05, "resistivity_times_mean_free_path_1e-16_ohm_m2": 20.1, "lowest_plasma_frequency_eV": 2.24, "highest_plasma_frequency_eV": 2.71, "resistivity_times_mean_free_path_along_best_axis_1e-16_ohm_m2": 15.8, "resistivity_times_mean_free_path_along_worst_axis_1e-16_ohm_m2": 23.3}, "ground_state": {"method": "r²SCAN", "program": "dft", "energy_above_hull_meV_per_atom": 54, "magnetic_order": "antiferromagnetic"}, "notes_on_the_results": {"notes": ["The plasma frequency is 2.24 eV in the ab plane and 2.71 along c, with a root mean square of 2.41. On their own k-mesh, these sums have 0.70 states per eV and atom at the Fermi level.", "The resistivity times λ is 23.3 × 10⁻¹⁶ Ω m² in the ab plane and 15.8 along c, with a harmonic mean of 20.1."]}, "run_times": {"this_property": ["r²SCAN single point with band energies, 5 runs (18 atoms, 352 k-points, spin-polarised): from 32 s (bands at 106 k-points) to 1.9 min (bands at 320 k-points) on 16 vCPUs (Intel Xeon), summing to 6.1 min.", "BoltzTraP2, band interpolation and Boltzmann transport, 3 runs (18 atoms): from 4 s (24 bands, 50 irreducible k-points) to 7 s (34 bands, 250 irreducible k-points) on 4 vCPUs (Intel Xeon), summing to 16 s.", "Together these used 99 vCPU-minutes."]}}